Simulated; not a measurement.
{"property": "adsorption energy", "adsorbate": "SiBr4", "adsorbate_name": "silicon tetrabromide", "adsorbate_formula": "Br4Si", "surface": "bare monoclinic ZrO₂(-111)", "series": ["Adsorption of the compounds SiX4 on bare monoclinic ZrO₂(-111), changing the ligands", "Adsorption of SiBr4 on bare oxides, changing the oxide"], "definition": "The energy of the slab with one adsorbate, less those of the relaxed clean slab and the free adsorbate, so that a negative one means binding. It has no zero-point, thermal or spin–orbit term.", "method": "Plane-wave PAW DFT, with a dipole correction and Gaussian smearing of 0.01 eV, extrapolated to none. r²SCAN+rVV10 relaxed the slabs at a cutoff of 570 eV with the Γ point. rev-vdW-DF2, RPBE-D3, HSE06-D3 and ωB97M-V are self-consistent single points on those structures, at 510 eV (570 for ωB97M-V). D3 is the dftd3 library's, with zero damping for RPBE and Becke–Johnson damping for HSE06. The free adsorbate is in a box, at Γ. The DFT code's cutoffs are the middle of a smooth edge, and its single points have its search for lower electronic states. The slab's runs have no spin, and that with the adsorbate was tested for a magnetic state.", "slab": "The slab was cut from the bulk crystal, with 3 trilayers, of which the lowest is held. Its back is bare and relaxed. Its cell has 72 O and 36 Zr, and one adsorbate on one side, which is 0.75 per nm².", "search": "The learned potential PET-MAD with D3 and another learned potential proposed poses from 208 starts and 48 further moves. DFT took a few steps in 16 trials, and went on to relax 8. The search was for the whole molecule, and didn't look for its reactions, whose products may lie much lower. Starts were put in contact, so a barrier may lie between the gas and a structure here.", "known_errors": "Against 25 measured energies of small molecules on bare MgO, TiO₂ and ZnO, r²SCAN+rVV10 passed our check. It missed them by 0.12 eV on average (20% of their mean), always binding too strongly, and changes between like cases by 0.08 eV (23%). The other methods' errors in the energies were 9% in rev-vdW-DF2, 17% in RPBE-D3, 24% in HSE06-D3 and 19% in ωB97M-V. None of those adsorbates had Br or Si, so this case counts as unchecked. In 76 adsorptions of molecules on silicon and, less often, its oxide and nitride, mostly weak ones, the mean differences from our values corrected to CCSD(T) were 8% (0.05 eV) for r²SCAN+rVV10, 10% for rev-vdW-DF2, 12% for ωB97M-V, 15% for RPBE-D3 and 17% for HSE06-D3. In 70 random cases, two searches that were at least as thorough as this one differed by over 0.05 eV in five (by up to 1.2 eV, or about 50%), and in a sixth only one of them found a minimum with the molecule whole. So a lower structure is missed in a few per cent or more. In 25 cases, 1.3 to 2 times the area moved the energy by 0.02 eV on average (1%), and 0.19 at most. In 27 cases on nine crystalline faces, a slab half as thick again moved it by 0.01 eV on average (1%) and 0.08 at most, but on rutile TiO₂(110) the thickness moved it by up to 0.3 eV (12%).", "adsorption_energy_eV": {"r²SCAN+rVV10": -0.89, "rev-vdW-DF2": -0.7, "RPBE-D3": -0.68, "HSE06-D3": -1.18, "ωB97M-V": -0.99}, "agreement": "The 5 functionals agree on the sign. They span 0.50 eV, or 56% of r²SCAN+rVV10's value.", "lower_product_from_another_start": {"about": "So in r²SCAN+rVV10 the whole adsorbate is at best metastable. The barrier to this wasn't calculated and may be high, and other products may lie lower.", "binding": "It is split into Br3Si (bonded to the surface's O and Zr) and Br (bonded to the surface's Zr). Within the adsorbate 1 Br–Si bond opened.", "energy_from_the_same_zero_eV": {"r²SCAN+rVV10": -3.14, "rev-vdW-DF2": -2.68, "RPBE-D3": -2.48, "HSE06-D3": -3.49, "ωB97M-V": -3.34}}, "log10_of_the_desorption_rate_per_s": {"about": "Only an estimate, which takes the binding energy for the barrier. Its prefactor of 1e16 per second is assumed, and could be off by two or three powers of ten. Each 0.1 eV of error in the energy is about another, and r²SCAN+rVV10 mostly binds too strongly, so the true rate is probably higher, and may lie outside the range. A reaction may come first.", "150 °C": {"r²SCAN+rVV10": 5, "range_over_the_functionals": [2, 8]}, "300 °C": {"r²SCAN+rVV10": 8, "range_over_the_functionals": [6, 10]}}, "in_r²SCAN+rVV10": {"geometry": {"about": "A bond here is a distance within 0.4 Å of the sum of two covalent radii, or 0.3 Å with H.", "binding": "2 of its Br are each bonded to 1 Zr of the surface.", "bonds_to_the_surface": {"adsorbate Br (which had bonds to 1 Si) to surface Zr (which had bonds to 6 O)": {"ang": [3.22, 3.26], "bond_index_ICOBI": [0.14, 0.13]}}, "height_of_its_lowest_Br_over_the_outermost_O_ang": 1.78, "its_most_changed_bonds_free_and_adsorbed_ang": {"Br–Si": [[2.194, 2.215], [2.194, 2.21], [2.194, 2.192], [2.194, 2.193]]}, "largest_move_in_the_slab_but_for_H_ang": {"O": 0.08}, "shortest_distance_to_its_periodic_images_ang": 8.5}, "parts_of_the_energy_eV": {"straining_the_slab": 0.04, "straining_the_adsorbate": 0.02, "joining_the_two_in_those_shapes": -0.95}, "rVV10's_term_within_the_whole_eV": -0.5, "bader_charges_e": {"net_on_the_adsorbate's_atoms": 0.04, "at_its_closest_bonds_before_and_after": {"adsorbate Br (which had bonds to 1 Si)": [-0.68, -0.67], "surface Zr (which had bonds to 6 O)": [2.65, 2.64]}}, "dipole_of_the_free_adsorbate_debye": 0.01, "shift_of_the_vacuum_level_on_adsorption_eV": -0.39, "vibrations": {"about": "Harmonic and unscaled. The slab is fixed but for atoms bonded to the adsorbate (unless 6.5 or more times as heavy as their partner), so some modes are partly the slab's. The zero-point change is with all of it fixed. The adsorbed list has only modes with over 12% of their kinetic energy on the adsorbate. Modes against the surface are rough, and those under 100 cm⁻¹ aren't listed.", "free_per_cm": [489, 486, 486, 244, 134, 134, 134], "adsorbed_per_cm": [491, 472, 469, 239, 142, 136, 132], "change_of_zero_point_energy_on_adsorption_eV": 0.01}, "other_relaxed_structures": [{"binding": "2 of its Br are each bonded to 1 Zr of the surface.", "closest_bonds": ["adsorbate Br (which had bonds to 1 Si) to surface Zr (which had bonds to 6 O), 3.12 Å", "adsorbate Br (which had bonds to 1 Si) to surface Zr (which had bonds to 6 O), 3.31 Å"], "energy_from_the_same_zero_eV": -0.85}, {"binding": "1 of its Br is bonded to 1 Zr of the surface.", "closest_bonds": ["adsorbate Br (which had bonds to 1 Si) to surface Zr (which had bonds to 6 O), 3.26 Å"], "energy_from_the_same_zero_eV": -0.76}, {"binding": "Its Br is near enough to the surface's Zr for a long or partial bond.", "closest_bonds": ["adsorbate Br (which had bonds to 1 Si) to surface Zr (which had bonds to 6 O), 3.38 Å"], "energy_from_the_same_zero_eV": -0.74}], "structure": {"about": "In Å, from the slab's nearest atom, with z along the outward normal.", "cell_ang": [[11.97, 0.0, 0.0], [-4.981, 11.115, 0.0], [0.0, 0.0, 30.0]], "adsorbate": ["Si 3.40 2.50 2.67", "Br 3.30 2.36 4.85", "Br 5.01 1.14 1.99", "Br 1.51 1.84 1.78", "Br 3.80 4.62 2.17"], "nearest_atoms_of_the_slab": ["O 0.00 0.00 0.00", "Zr 4.82 4.60 -0.88", "O 3.66 6.53 -0.45", "Zr 4.20 0.64 -1.13", "O 3.63 2.70 -0.60", "O -0.23 2.57 -0.97", "O 6.23 1.21 -1.19", "Zr 1.72 3.11 -1.42", "O 6.36 3.70 -0.01", "O 5.45 -1.12 -0.90", "O 2.99 -0.92 -0.44", "O 2.14 1.09 -1.93"]}}, "orbital_levels_from_the_vacuum_eV": {"about": "A thin slab's edges differ from a thick crystal's, and may be those of either face. An empty level within 1.2 eV of the vacuum is left out.", "r²SCAN+rVV10": {"clean_slab_over_the_whole_zone": {"highest_filled": -6.85, "lowest_empty": -2.74}, "free_adsorbate": {"highest_filled": -7.7, "lowest_empty": -2.33}, "with_the_adsorbate_on_the_mesh": {"highest_filled": -6.49, "lowest_empty": -2.65, "shares_of_those_on_the_adsorbate": [0.0, 0.9]}}, "HSE06": {"clean_slab_over_the_whole_zone": {"highest_filled": -7.54, "lowest_empty": -2.34}, "free_adsorbate": {"highest_filled": -8.27, "lowest_empty": -2.16}, "with_the_adsorbate_on_the_mesh": {"highest_filled": -7.19, "lowest_empty": -2.4, "shares_of_those_on_the_adsorbate": [0.0, 0.9]}}}, "runs_below": "They are those on the slab with its adsorbate, and any that ran out of memory. The references' had like inputs, and are left out with their warnings. The first steps were stopped after six on purpose, which the DFT code can call a failure.", "run_times": ["relaxations with a learned potential, and not DFT (113 atoms): 24 s on one shared H100.", "search for poses with the learned potential PET-MAD-S 1.6.0 and D3 (113 atoms): 1,240 s on 16 vCPUs (AMD EPYC).", "r²SCAN+rVV10 first steps from several poses in the DFT code, 5 runs (113 atoms): 329 to 1,169 s each on 8 vCPUs (Intel Xeon).", "r²SCAN+rVV10 relaxation, 3 runs (113 atoms): 139 to 302 s each on 8 vCPUs (AMD EPYC, Intel Xeon).", "r²SCAN+rVV10 forces at displaced structures, for vibrations, in the DFT code (113 atoms): 1,317 s on 8 vCPUs (AMD EPYC).", "r²SCAN+rVV10 single point, 5 runs (113 atoms): 169 to 288 s each on 8 vCPUs (AMD EPYC).", "rev-vdW-DF2 and RPBE single points, 2 runs (113 atoms): 57 to 109 s each on 8 vCPUs (AMD EPYC, Intel Xeon).", "HSE06 single point, 2 runs (113 atoms): 636 to 711 s each on 8 vCPUs (AMD EPYC, Intel Xeon).", "run in the DFT code that needed more memory, 2 runs: 1,076 to 1,170 s each on 8 vCPUs (AMD EPYC, Intel Xeon).", "ωB97M-V single point, 2 runs (113 atoms): 1,478 to 1,611 s each on 16 vCPUs (Intel Xeon)."]}